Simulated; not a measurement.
{"formula": "Cu2ZnSnS4", "space_group": "Pmn2_1", "property": "core-level shift in X-ray photoemission", "of": {"line": "S 2p", "reference": "2H-TaS₂, in space group 194"}, "method": {"name": "r²SCAN without spin–orbit coupling, with a core electron taken out of one atom in a supercell of 32 atoms, and the valence electrons relaxed (ΔSCF). Our own script subtracts the reference crystal's result", "program": "VASP 6.6.1, with our DFT code and pydefect 0.10.1 for a charged supercell's images", "known_error": "In our tests on 31 lines of mostly covalent crystals with a gap and no oxygen or halogen, it missed the measured shifts by 0.3 eV on average, usually too high, and by about 0.9 in diamond, AlN and ZnS, while in ionic oxides most shifts were about 1 eV too high."}, "notes": ["The hole leaves the supercell charged. The screening part includes a correction of +0.27 eV for its periodic images, with the electrons' permittivity of 8.3 to 9.3 that our DFT code gives in r²SCAN.", "Counted from the valence band's top, as the known error's measurements of such crystals are too, a shift tells as much of that top as of the atom's charge. Counted from the Fermi level, as most spectra are, the line would lie higher by up to that top's real distance from the conduction band. The top is r²SCAN's, whose error differs between kinds of state, so a small shift between two crystals with unlike tops may be the functional's.", "The sites of S are numbered as the structure lists them, and a value without a site is the mean over its atoms.", "A positive shift is a higher binding energy than the reference's. The initial-state part is from the level's depth in the ground state, and the screening part is positive where the hole is screened less well than in the reference. Satellites, vibrations and surfaces are left out.", "The level's depth is from the crystal's own cell, and the screening part from two runs of the supercell with the same settings, with the hole and without. There the hole's atom is a species of its own, and the others may have softer PAW files.", "The reference was calculated at its measured structure.", "The remaining notes are on the crystal's structure and ground state.", "A real form can lie above another if it is made at high pressure or temperature. DFT can also misrank two forms, as r²SCAN puts rutile above anatase, and hcp Co above bcc.", "r²SCAN puts Cu's and Ag's filled d levels too high, so such a compound's gap is typically 0.6 to 1.1 eV too narrow, and can close."], "caution": "The crystal's structure or ground state is in some doubt; see the notes after the results.", "structure": {"cell": {"a": 7.607, "b": 6.615, "c": 6.304}, "sites": [["Cu", "4b", 0.2508, 0.1683, 0], ["Zn", "2a", 0, 0.3341, 0.4953], ["Sn", "2a", 0, 0.664, 0.9957], ["S", "2a", 0, 0.3177, 0.867], ["S", "2a", 0, 0.671, 0.383], ["S", "4b", 0.2432, 0.1554, 0.3628]], "relaxed_in": "r²SCAN", "starting_structure": "a calculated one from the Materials Project"}, "values": {"binding_energy_from_the_valence_band_top_eV": 162.24, "binding_energy_shift_eV": 1.43, "initial_state_part_eV": 1.02, "screening_part_eV": 0.4, "binding_energy_from_the_valence_band_top_by_site_eV": {"S1": 162.2, "S2": 162.27, "S3": 162.24}, "binding_energy_shift_by_site_eV": {"S1": 1.39, "S2": 1.46, "S3": 1.43}, "initial_state_part_by_site_eV": {"S1": 1.0, "S2": 1.04, "S3": 1.03}, "screening_part_by_site_eV": {"S1": 0.39, "S2": 0.42, "S3": 0.4}, "counted_from": "the valence band's top", "reference_counted_from": "the Fermi level"}, "ground_state": {"method": "r²SCAN", "program": "our DFT code", "energy_above_hull_meV_per_atom": 10, "magnetic_order": "none"}, "notes_on_the_results": {"notes": ["The remaining notes are on the crystal's structure and ground state.", "Another structure of this formula, a measured one (COD 4328658) in space group I-4, lies 8 meV per atom below the crystal."]}, "run_times": {"this_property": ["Our DFT code, r²SCAN DFPT permittivity and Born charges with their ground state (16 atoms, 96 k-points, further k-points of its own for the field's response): 1.8 min on 16 vCPUs (AMD EPYC).", "pydefect, image-charge correction: 2 s on 4 vCPUs (AMD EPYC).", "Its runs, timed or not, include those on its reference."]}}